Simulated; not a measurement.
{"formula": "C14H16CdN2O6S", "space_group": "C2/c", "property": "relaxed structure and formation energy", "method": {"name": "r²SCAN+rVV10", "program": "dft", "known_error": "On molecular and organic crystals with hydrogen in our tests, none with a Hubbard U, it put 14 formation energies 0.1 eV per atom below their measured enthalpies, and made volumes 5% too small, on average. Its competing phases and elements may have used any of our builds. Put on one zero, their energies agreed within 0.13 meV per atom in nine of ten, but about one magnetic run in fifty ended in another state."}, "notes": ["The hull is built from a list of measured and predicted phases of these elements, in the same method. Most of those were relaxed by a learned potential and then loosely by DFT, which in a few left the potential's cell as it was.", "The formation energy leaves out zero-point energy, which matters with so much hydrogen.", "An organic compound can lie far above the hull and still keep, since its bonds change only over high barriers.", "The groups are judged by their atoms' distances, and leave out bonds to metals.", "A label such as H1 counts that element's sites, in the structure's order.", "The formation energy is relative to N₂ molecules, H₂ molecules, hcp Cd, graphite, O₂ molecules and orthorhombic S₈.", "Our list of phases has no other structure of this formula, so none was compared.", "The gap in r²SCAN+rVV10 is typically 20 to 30% too narrow, by our tests."], "structure": {"cell": {"a": 15.131, "b": 14.7, "c": 6.91, "beta": 111.23}, "sites": [["N", "8f", 0.0925, 0.1652, 0.2535], ["H", "8f", 0.0802, 0.1466, 0.7463], ["H", "8f", 0.0991, 0.4178, 0.1344], ["H", "8f", 0.0893, 0.4708, 0.3219], ["H", "8f", 0.1919, 0.2844, 0.0842], ["H", "8f", 0.1992, 0.2555, 0.7309], ["H", "8f", 0.2161, 0.3027, 0.3485], ["H", "8f", 0.2002, 0.4126, 0.7534], ["H", "8f", 0.2221, 0.0613, 0.7514], ["Cd", "4e", 0, 0.2931, 0.25], ["C", "8f", 0.0447, 0.0828, 0.7491], ["C", "8f", 0.0479, 0.0851, 0.2512], ["C", "8f", 0.0926, 0.0006, 0.25], ["C", "8f", 0.1798, 0.1653, 0.2484], ["C", "8f", 0.1855, 0.0023, 0.2511], ["C", "8f", 0.2255, 0.2541, 0.2385], ["C", "8f", 0.2288, 0.0839, 0.2493], ["O", "8f", 0.0326, 0.3007, 0.6133], ["O", "8f", 0.0794, 0.4173, 0.8802], ["O", "8f", 0.1046, 0.4105, 0.2805], ["S", "4e", 0, 0.6418, 0.25]], "relaxed_in": "r²SCAN+rVV10", "before_relaxation": {"source": "a measured one from the Crystallography Open Database", "space_group": "C2/c", "cell": {"a": 15.384, "b": 14.826, "c": 6.926, "beta": 107.54}, "sites": [["N", "8f", 0.0908, 0.1679, 0.2535], ["H", "8f", 0.0741, 0.1348, 0.748], ["H", "8f", 0.088, 0.417, 0.123], ["H", "8f", 0.095, 0.468, 0.319], ["H", "8f", 0.1988, 0.2815, 0.1066], ["H", "8f", 0.2125, 0.2536, 0.7326], ["H", "8f", 0.2125, 0.2963, 0.338], ["H", "8f", 0.2122, 0.4117, 0.7509], ["H", "8f", 0.2152, 0.0491, 0.7536], ["Cd", "4e", 0, 0.2949, 0.25], ["C", "8f", 0.0436, 0.0785, 0.7494], ["C", "8f", 0.047, 0.088, 0.2511], ["C", "8f", 0.0913, 0.0044, 0.2503], ["C", "8f", 0.1776, 0.1677, 0.2482], ["C", "8f", 0.1827, 0.0063, 0.2517], ["C", "8f", 0.2232, 0.2558, 0.2393], ["C", "8f", 0.2255, 0.0869, 0.2494], ["O", "8f", 0.0286, 0.2976, 0.6059], ["O", "8f", 0.0769, 0.4129, 0.863], ["O", "8f", 0.0997, 0.4128, 0.263], ["S", "4e", 0, 0.6451, 0.25]]}}, "values": {"formation_energy_eV_per_atom": -0.43, "energy_above_hull_meV_per_atom": 149, "cohesive_energy_eV_per_atom": 4.84, "band_gap_eV": 2.83, "gap_is_direct": true, "least_direct_gap_eV": 2.83, "density_g_per_cm3": 2.1, "volume_Å3_per_atom": 8.95, "magnetic_order": "none", "covalent_groups_of_non_metals_per_formula_unit": {"C14H12N2": 1, "H2O": 2, "SO4": 1}, "dimensions_of_bonding": 1, "is_polar": false, "nearest_neighbours_Å": {"H–O": 0.98, "H–C": 1.08, "N–C": 1.33, "C–C": 1.36, "O–S": 1.48, "Cd–O": 2.3}, "neighbours": {"N": "2 C at 1.33 and 1.35 Å (120° apart) and 1 Cd at 2.34 Å", "H1, H4, H5, H6, H7 and H8": "1 C at 1.08 to 1.10 Å", "H2 and H3": "1 O at 0.98 to 0.99 Å, facing 1 O at 1.67 to 1.71 Å (O–H···O 169 to 172°)", "Cd": "4 O (2 at 2.30 and 2 at 2.38 Å) and 2 N at 2.34 Å [CdO₄N₂ octahedron, angles 73 to 102°]", "C1, C5 and C7": "1 H at 1.08 to 1.09 Å and 2 C at 1.36 to 1.42 Å (C–C–C 120 to 121°)", "C2 and C4": "1 N at 1.33 to 1.35 Å and 2 C at 1.41 to 1.49 Å", "C3": "3 C (1 at 1.40 and 2 at 1.42 Å)", "C6": "3 H (2 at 1.09 and 1 at 1.10 Å) and 1 C at 1.49 Å", "O1": "1 S at 1.48 Å and 1 Cd at 2.38 Å (S–O–Cd 135°)", "O2": "1 S at 1.49 Å", "O3": "2 H at 0.98 and 0.99 Å (105° apart) and 1 Cd at 2.30 Å", "S": "4 O (2 at 1.48 and 2 at 1.49 Å)"}, "lowest_mixture_of_other_formulas": [{"formula": "C", "share_of_atoms": 0.338}, {"formula": "H2O", "space_group": "R-3", "share_of_atoms": 0.225, "formation_energy_eV_per_atom": -1.067, "structure_is_from": "the Materials Project"}, {"formula": "(NH4)2CO3·H2O", "space_group": "Pnma", "share_of_atoms": 0.212, "formation_energy_eV_per_atom": -0.855, "structure_is_from": "OQMD"}, {"formula": "NH3·H2O", "space_group": "Pbca", "share_of_atoms": 0.175, "formation_energy_eV_per_atom": -0.675}, {"formula": "CdS", "space_group": "P6_3mc", "share_of_atoms": 0.05, "formation_energy_eV_per_atom": -0.786, "structure_is_from": "the Materials Project"}], "energy_above_that_mixture_meV_per_atom": 149}, "measured": ["Measured at an unlisted temperature: a = 15.384 Å, b = 14.826 Å, c = 6.926 Å and β = 107.54° (Harvey et al., Acta Crystallographica C, 2000; COD 2011075). The relaxed volume is 4.9% smaller. In the measured cell, the relaxed fractional coordinates put every atom but H within 0.14 Å of its measured place, and every H within 0.22 Å. A measured place of H is often rough, above all where it was found with X-rays, which hardly see H and put it too near the atom that it is bonded to."], "notes_on_the_results": {"notes": ["DFT reaches this structure both by itself and after a learned potential has taken the relaxation's first steps. No distortion of lower symmetry was looked for, except any that an order of spins or orbitals brings, so the crystal may be unstable against one.", "Through its 2 N and 4 O, Cd shares corners with 2 S. Through its 4 O, S shares corners with 2 Cd. That count leaves out C.", "The strongest bonds, judged by their lengths, form chains, and the shortest contact between those is H–O at 1.71 Å. Between atoms other than H it is O–O at 2.69 Å.", "No moments survive from a start with parallel spins.", "The band gap is direct, at Γ."]}, "run_times": {"relaxation_and_ground_state": ["The learned potential PET-MAD, first guess at the structure, which DFT may not use (80 atoms): 61 s on 4 vCPUs (AMD EPYC).", "r²SCAN+rVV10 single point, 2 runs (80 atoms, 18 k-points, spin-polarised): 17 to 20 s each on 16 vCPUs (AMD EPYC).", "r²SCAN+rVV10 relaxation, 5 runs (80 atoms): from 10 s (18 k-points, 2 steps) to 53 s (18 k-points, 14 steps) on 16 vCPUs (AMD EPYC), summing to 2.2 min.", "r²SCAN+rVV10 single point with band energies, 2 runs (80 atoms, 18 k-points): 14 s (bands at 15 k-points) and 24 s (bands at 39 k-points) on 16 vCPUs (AMD EPYC).", "Together these used 60 vCPU-minutes."]}}